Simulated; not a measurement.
{"material": "amorphous Zn₅₇Ga₂₅Sn₁₈ oxide", "family": "amorphous oxide semiconductors", "design": {"base": "Zn", "second": "Ga", "second_percent": 25, "third": "Sn", "third_percent": 18, "fourth": null, "fourth_percent": 0}, "nominal_atomic_percent": {"Ga": 10.85, "O": 56.62, "Sn": 7.81, "Zn": 24.73}, "method": "One cell of this glass, which learned potentials quenched from the melt and DFT then relaxed. One cell's values scatter about the glass's. Springs kept the hot anions from pairing. So fast a quench leaves more disorder than a real glass has, and the composition may really crystallise or unmix. VASP then calculated the cells in r²SCAN+rVV10 at one k-point, without spin. A cell counts as relaxed if no force is over 0.15 eV/Å. A learned potential proposes how the ions follow a strain or a field, and directions in which it slides are pinned. That can leave one cell's modulus a fifth too high. The moduli are Voigt's averages, an upper bound. Neighbours are counted within 1.32 times the cation's usual distance to its three nearest anions, and their means are over the cations. The mean bond length averages each kind of bond's median. The formation energy is from the elements' crystals and molecules, whose runs had their own cutoff and k-meshes, with no correction. The electrons' responses are plain r²SCAN's. ε∞ is from our DFT code, by perturbation theory on a 3×3×3 mesh, with the cells as VASP had relaxed them. The ions' part of κ is VASP's, with Born charges from a finite field at one k-point. The spectrum is VASP's, of independent electrons on a 3×3×3 mesh, with the empty bands raised by HSE06's shift. Tauc's line is fitted where α is 30,000 to 200,000 per cm, and no gap is given where it ends well below the cells' lowest transitions. The index is at 633 nm, from our DFT code's ε∞, with that spectrum's dispersion.", "check_against_measurements": {"summary": "Against measurements on dense films and bulk glasses of oxides and oxynitrides, this method's mean error, and its root-mean-square error in a change, were: density 1% low and 5% (45 cases); Young's modulus 18% low and 21% (29 cases); index 1% high and 3% (34 cases); dielectric constant κ 3% low and 37% (76 cases); Tauc gap 13% low and 23% (31 cases, and 1 with no value). Over amorphous materials of all sorts, they were 1% high and 2% for 50 bond lengths, and 1% high and 13% for 53 coordination numbers. No formation energy or thermal conductivity was compared. Those cases had ε∞ from VASP's finite field at one k-point, so the index and κ with our DFT code's ε∞ haven't been compared with measurements.", "properties": {"density": {"bar": "met", "least_change_taken_as_resolved": "12%"}, "Young's modulus": {"bar": "missed, with an error in a change of 21% (23% among films), against a bar of 11% and 64% for predicting no change", "least_change_taken_as_resolved": "26%"}, "refractive index": {"bar": "missed, with an error in a change of 4.1% among films, against a bar of 3.5% and 19% for predicting no change", "least_change_taken_as_resolved": "7%"}, "dielectric constant κ": {"bar": "missed, with an error in a change of 37% (45% among films), against a bar of 15% and 90% for predicting no change", "least_change_taken_as_resolved": "57%"}, "mean bond length": {"bar": "missed, with an error in a change of 2.7% among films, against a bar of 2% and 22% for predicting no change", "least_change_taken_as_resolved": "4%"}, "mean coordination number": {"bar": "missed, with an error in a change of 13% (15% among films), against a bar of 10% and 69% for predicting no change", "least_change_taken_as_resolved": "17%"}}}, "atoms_in_the_cell": {"Ga": 10, "O": 55, "Sn": 8, "Zn": 24}, "density_g_per_cm3": 5.699, "youngs_modulus_gpa": 102.869, "mean_coordination": 4.643, "mean_bond_length_angstrom": 1.997, "formation_energy_ev_per_atom": -1.703, "static_dielectric_constant": 13.302, "refractive_index": 2.065, "bulk_modulus_gpa": 90.941, "shear_modulus_gpa": 39.219, "electronic_dielectric_constant": 4.054, "hse06_gap_between_levels_at_gamma_ev": 2.396, "failures": [], "structure_from_the_learned_potential": {"cubic_cell_side_angstrom": 10.645, "positions_angstrom": {"Ga": [[7.583, 6.03, 6.813], [1.111, 10.345, 10.104], [0.846, 4.351, 1.879], [8.814, 3.062, 3.577], [2.56, 7.919, 6.011], [8.452, 6.333, 9.551], [5.95, 0.211, 10.599], [9.78, 3.391, 6.8], [2.097, 6.277, 3.804], [0.225, 8.939, 4.171]], "O": [[7.064, 9.659, 4.728], [7.836, 10.035, 7.283], [6.26, 5.377, 1.032], [8.494, 4.406, 9.978], [9.99, 9.749, 5.521], [3.242, 1.533, 6.857], [0.913, 5.52, 0.381], [5.178, 4.014, 4.088], [3.637, 6.917, 4.882], [7.125, 6.946, 8.403], [10.322, 0.442, 0.769], [0.642, 3.985, 7.817], [2.183, 7.426, 2.119], [4.517, 2.431, 1.655], [9.954, 1.545, 3.417], [3.77, 4.515, 7.384], [2.082, 4.826, 5.168], [2.767, 9.696, 9.367], [1.608, 1.53, 9.537], [9.96, 6.458, 8.569], [7.975, 5.003, 3.389], [1.577, 2.685, 1.482], [5.288, 9.916, 7.163], [6.216, 5.54, 5.73], [6.114, 9.038, 10.218], [6.267, 0.087, 1.837], [5.177, 1.127, 4.65], [1.079, 7.503, 4.927], [0.243, 5.857, 2.959], [9.145, 2.134, 8.106], [0.316, 1.94, 6.195], [1.48, 10.212, 3.624], [8.746, 6.917, 5.74], [4.592, 1.175, 9.74], [6.27, 2.221, 7.161], [3.37, 4.005, 10.381], [9.884, 3.963, 4.955], [8.848, 6.632, 0.717], [7.43, 1.302, 10.087], [7.839, 1.998, 5.021], [2.374, 1.985, 3.925], [2.639, 4.887, 2.55], [2.068, 7.153, 7.675], [7.55, 2.655, 2.1], [0.086, 9.932, 8.57], [0.875, 8.322, 10.479], [5.756, 3.796, 9.244], [8.151, 4.307, 7.232], [9.936, 8.529, 2.678], [2.647, 9.709, 6.22], [2.35, 0.17, 1.122], [4.109, 6.713, 10.24], [9.769, 3.669, 1.85], [5.942, 7.485, 2.569], [4.005, 9.683, 3.571]], "Sn": [[8.133, 4.751, 1.376], [6.502, 0.486, 6.083], [3.064, 1.998, 0.192], [5.894, 9.328, 3.2], [7.479, 2.966, 8.78], [0.86, 1.005, 2.316], [3.217, 0.448, 4.928], [0.144, 7.303, 1.392]], "Zn": [[1.47, 1.924, 7.719], [8.686, 1.404, 0.979], [6.549, 3.523, 5.553], [2.946, 5.745, 0.829], [4.229, 5.163, 5.569], [5.953, 1.826, 2.896], [6.458, 8.889, 8.325], [0.286, 8.065, 8.45], [2.707, 9.227, 2.226], [1.163, 3.185, 4.934], [8.432, 8.747, 5.846], [0.19, 4.88, 9.401], [9.562, 5.872, 4.374], [5.773, 7.336, 0.583], [3.609, 3.342, 3.19], [9.253, 0.267, 8.202], [1.921, 5.25, 7.079], [3.617, 10.489, 7.935], [6.142, 5.777, 3.637], [5.251, 3.838, 0.529], [4.481, 2.686, 7.88], [2.783, 7.875, 9.495], [4.36, 5.236, 9.018], [9.645, 0.894, 5.2]]}}, "structure_relaxed_by_dft": {"cubic_cell_side_angstrom": 10.607, "positions_angstrom": {"Ga": [[7.542, 6.023, 6.781], [1.076, 10.303, 10.055], [0.846, 4.333, 1.846], [8.8, 3.051, 3.571], [2.546, 7.887, 5.988], [8.386, 6.347, 9.526], [5.966, 0.195, 10.553], [9.757, 3.372, 6.745], [2.112, 6.261, 3.765], [0.216, 8.904, 4.158]], "O": [[7.104, 9.656, 4.73], [7.779, 10.003, 7.333], [6.24, 5.367, 1.028], [8.506, 4.409, 9.932], [9.996, 9.7, 5.544], [3.216, 1.542, 6.81], [0.897, 5.503, 0.35], [5.194, 3.978, 4.036], [3.651, 6.926, 4.834], [7.018, 6.896, 8.383], [10.268, 0.409, 0.768], [0.631, 3.979, 7.785], [2.187, 7.404, 2.083], [4.498, 2.378, 1.649], [9.855, 1.465, 3.374], [3.796, 4.506, 7.367], [2.128, 4.815, 5.148], [2.73, 9.661, 9.301], [1.595, 1.526, 9.498], [9.871, 6.478, 8.504], [7.955, 4.99, 3.389], [1.564, 2.663, 1.467], [5.221, 9.851, 7.073], [6.167, 5.553, 5.694], [6.085, 8.984, 10.183], [6.377, 0.109, 1.826], [5.172, 1.148, 4.663], [1.062, 7.445, 4.902], [0.247, 5.842, 2.927], [9.125, 2.116, 8.038], [0.341, 1.93, 6.126], [1.495, 10.15, 3.595], [8.707, 6.914, 5.715], [4.608, 1.168, 9.698], [6.241, 2.219, 7.154], [3.381, 3.973, 10.329], [9.895, 3.966, 4.912], [8.802, 6.626, 0.727], [7.525, 1.169, 9.96], [7.822, 2.018, 5.016], [2.364, 1.963, 3.88], [2.646, 4.868, 2.515], [2.042, 7.129, 7.652], [7.496, 2.668, 2.062], [10.571, 9.949, 8.564], [0.863, 8.282, 10.41], [5.788, 3.773, 9.261], [8.112, 4.296, 7.168], [9.882, 8.506, 2.657], [2.599, 9.681, 6.176], [2.349, 0.163, 1.099], [4.109, 6.697, 10.189], [9.735, 3.64, 1.853], [5.947, 7.472, 2.569], [4.053, 9.705, 3.51]], "Sn": [[8.109, 4.732, 1.378], [6.494, 0.49, 6.092], [3.055, 1.976, 0.182], [5.95, 9.315, 3.194], [7.49, 2.975, 8.722], [0.854, 0.985, 2.309], [3.223, 0.452, 4.904], [0.141, 7.285, 1.371]], "Zn": [[1.408, 1.866, 7.687], [8.606, 1.308, 1.098], [6.519, 3.525, 5.536], [2.936, 5.716, 0.785], [4.206, 5.146, 5.539], [5.926, 1.855, 2.93], [6.351, 8.823, 8.269], [0.248, 8.09, 8.364], [2.74, 9.192, 2.203], [1.207, 3.18, 4.915], [8.437, 8.741, 5.951], [0.098, 4.867, 9.354], [9.547, 5.88, 4.36], [5.752, 7.306, 0.594], [3.599, 3.327, 3.171], [8.972, 0.276, 8.608], [1.93, 5.217, 7.08], [3.573, 10.463, 7.88], [6.127, 5.781, 3.63], [5.239, 3.811, 0.566], [4.447, 2.67, 7.881], [2.747, 7.834, 9.464], [4.433, 5.231, 8.982], [9.595, 0.872, 5.223]]}}, "run_times": ["r²SCAN response to a field in our DFT code, 4 runs (97 to 101 atoms): 26 to 27 s each on one H100."]}